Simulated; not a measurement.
{"formula": "SiH2", "space_group": "P2_1/m", "property": "refractive index and optical absorption", "method": {"name": "r²SCAN+rVV10 by independent particles, moved to HSE06's gap, without excitons, local fields, phonons or spin–orbit coupling", "program": "dft", "known_error": "In our tests on three crystals of molecules or rare-gas atoms the refractive index was 6 to 9% too high, partly because their relaxed cells are denser than the measured ones."}, "notes": ["The onsets rest on HSE06's gap, which is too narrow in such crystals, and leave out excitons, which lower a real edge and so take back much of that error, or reverse it. In our two tests, that gap lay 0.3 and 0.4 eV above the measured edge of absorption.", "Coordinates of k are in the reciprocal axes of the conventional cell.", "The remaining notes are on the crystal's structure and ground state.", "In a crystal of molecules, the gap in r²SCAN+rVV10 was typically 35 to 45% narrower than by G₀W₀ in our tests."], "structure": {"cell": {"a": 4.654, "b": 12.96, "c": 6.692, "beta": 97.44}, "sites": [["Si", "2e", 0.0597, 0.25, 0.4308], ["Si", "4f", 0.1869, 0.6032, 0.7085], ["Si", "4f", 0.4555, 0.6591, 1.0117], ["H", "2e", 0.1004, 0.25, 0.6554], ["H", "2e", 0.3562, 0.25, 0.3669], ["H", "4f", -0.0191, 0.5185, 0.7385], ["H", "4f", 0.2395, 0.1221, 0.9792], ["H", "4f", 0.3383, 0.6179, 0.1926], ["H", "4f", 0.391, 0.5654, 0.5712]], "relaxed_in": "r²SCAN+rVV10", "starting_structure": "a calculated one from the Materials Project"}, "values": {"refractive_index_at_long_wavelengths": 1.93, "electronic_permittivity": 3.74, "refractive_index_at_589_nm": 1.99, "refractive_index_at_589_nm_by_polarisation": {"at 34° from a": 1.89, "at 41° from c": 2.04, "along b": 2.05}, "birefringence_at_long_wavelengths": 0.133, "birefringence_at_589_nm": 0.156, "abbe_number": 22, "onset_of_direct_absorption_at_1_per_μm_eV": 4.74, "onset_above_band_gap_eV": 0.34, "onset_of_direct_absorption_at_10_per_μm_eV": 5.41, "direct_absorption_at_589_nm_per_μm": 0, "efficiency_of_an_ideal_solar_cell_0.5_μm_thick_by_direct_absorption_percent": 0.0}, "ground_state": {"method": "r²SCAN+rVV10", "program": "dft", "energy_above_hull_meV_per_atom": 51, "magnetic_order": "none"}, "notes_on_the_results": {"notes": ["Every transition is moved up by 0.66 eV, which makes the least direct gap 4.51 eV, as in HSE06. The band gap in HSE06 is 4.40 eV, and without phonons nothing is absorbed between the two.", "The transition across r²SCAN+rVV10's least direct gap, at the zone-boundary point k = (0, 0, 0.5), is weak: its Kane energy 2|p|²/m is 0.02 eV, as a mean over polarisations. The first transition at that point whose mean Kane energy is 1 eV or more lies 1.31 eV higher.", "Some polarisation reaches 1 per μm at 4.71 eV, and at 5.15 eV all of them do, a spread of 0.44 eV. The first polarisation lies at 42° from c and the last at 37° from a, 88° apart.", "Up to 12 eV, the mean ε₂, smoothed by 0.1 eV, has peaks of 8.8 at 6.5 eV and 8.0 at 7.2 eV."]}, "run_times": {"this_property": ["HSE06 single point with band energies (30 atoms, 16 k-points, bands at 6 k-points): 13 s on 16 vCPUs (AMD EPYC).", "r²SCAN+rVV10 single point with independent-particle optics (30 atoms, 48 k-points, 24-point k-mesh for the optics, 117 bands, k·p interpolation between the k-points): 26 s on 16 vCPUs (AMD EPYC).", "r²SCAN+rVV10 single point with independent-particle optics (30 atoms, 48 k-points, 1 k-point for the optics, 51 empty bands): 11 s on 16 vCPUs (AMD EPYC).", "Together these used 13 vCPU-minutes."]}}